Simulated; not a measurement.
{"formula": "C18H14BrN3O2S", "space_group": "P-1", "property": "Bader charges", "method": {"name": "r²SCAN+rVV10, with Bader's analysis of the density", "program": "our DFT code", "known_error": "In our tests on over 100 crystals, our DFT code's and VASP's mean charges of an element differed by 0.01 e in the median, and by about 0.3 e at most, in perchlorates, where our DFT code's match a calculation with all the electrons."}, "notes": ["Sites are numbered by element in the order of the structure's list, and are given only where an element's atoms differ by 0.05 e or more.", "A Bader charge is not an oxidation state: in a salt it's usually smaller, and in an alloy it also counts how the atoms share the space.", "Our own script averages the atoms' charges, and gives any maximum of the density on a bond between two like atoms of a non-metal or metalloid to those atoms.", "The remaining notes are on the crystal's structure and ground state.", "In a crystal of molecules, the gap in r²SCAN+rVV10 was typically 35 to 45% narrower than by G₀W₀ in our tests."], "values": {"mean_charges_e": {"C": 0.2, "H": 0.1, "O": -1.18, "N": -0.96, "S": 0.36, "Br": -0.13}, "charges_of_unlike_sites_e": {"C1": 0.02, "C2": -0.01, "C3": -0.13, "C4": 0.43, "C5": -0.01, "C6": 0.97, "C7": 0.49, "C8": -0.04, "C9": -0.03, "C10": -0.04, "C11": 0.01, "C12": -0.04, "C13": -0.02, "C14": -0.01, "C15": 0.0, "C16": 0.5, "C17": 1.54, "C18": -0.05, "H1": 0.11, "H2": 0.08, "H3": 0.1, "H4": 0.05, "H5": 0.53, "H6": 0.05, "H7": 0.05, "H8": 0.05, "H9": 0.08, "H10": 0.08, "H11": 0.06, "H12": 0.07, "H13": 0.07, "H14": 0.05, "N1": -0.72, "N2": -0.78, "N3": -1.38}, "mean_basin_volumes_Å3": {"C": 10.1, "H": 6.4, "O": 14.8, "N": 13.9, "S": 23.4, "Br": 40.3}}, "structure": {"cell": {"a": 4.985, "b": 9.496, "c": 17.906, "alpha": 84.08, "beta": 82.02, "gamma": 88.69}, "sites": [["C", "2i", 0.0152, 0.3745, 0.3172], ["C", "2i", 0.0542, 0.5534, 0.6194], ["C", "2i", 0.1327, 0.6003, 0.7431], ["C", "2i", 0.178, 0.0764, 0.7022], ["C", "2i", 0.201, 0.137, 0.7711], ["C", "2i", 0.2164, 0.9587, 0.59], ["C", "2i", 0.2699, 0.4574, 0.6166], ["C", "2i", 0.2813, 0.2841, 0.9076], ["C", "2i", 0.3136, 0.8276, 0.0106], ["C", "2i", 0.3291, 0.3424, 0.9721], ["C", "2i", 0.3521, 0.5082, 0.7403], ["C", "2i", 0.3595, 0.8858, 0.0755], ["C", "2i", 0.3937, 0.1018, 0.8158], ["C", "2i", 0.422, 0.4356, 0.6765], ["C", "2i", 0.4359, 0.1679, 0.8826], ["C", "2i", 0.463, 0.7042, 0.4534], ["C", "2i", 0.4668, 0.7814, 0.5228], ["C", "2i", 0.4693, 0.7134, 0.9864], ["H", "2i", 0.0615, 0.4279, 0.4277], ["H", "2i", 0.0539, 0.2205, 0.7833], ["H", "2i", 0.1845, 0.3011, 0.3153], ["H", "2i", 0.1221, 0.3285, 0.8766], ["H", "2i", 0.1431, 0.8993, 0.4867], ["H", "2i", 0.1566, 0.8717, 0.9786], ["H", "2i", 0.2079, 0.4316, 0.9909], ["H", "2i", 0.239, 0.9755, 0.0943], ["H", "2i", 0.2698, 0.6482, 0.4582], ["H", "2i", 0.4055, 0.6358, 0.3251], ["H", "2i", 0.4349, 0.6681, 0.9355], ["H", "2i", 0.4699, 0.492, 0.787], ["H", "2i", 0.4709, 0.7821, 0.4034], ["H", "2i", 0.4628, 0.9823, 0.1991], ["O", "2i", 0.3155, 0.3899, 0.5522], ["O", "2i", 0.3705, 0.2395, 0.4324], ["N", "2i", 0.0047, 0.1245, 0.6564], ["N", "2i", 0.0283, 0.0581, 0.5925], ["N", "2i", 0.2637, 0.88, 0.5302], ["S", "2i", 0.3875, 0.9401, 0.6679], ["Br", "2i", 0.0246, 0.6945, 0.8317]], "relaxed_in": "r²SCAN+rVV10", "starting_structure": "a measured one from the Crystallography Open Database"}, "ground_state": {"method": "r²SCAN+rVV10", "program": "our DFT code", "energy_above_hull_meV_per_atom": 289, "magnetic_order": "none"}, "notes_on_the_results": {"notes": ["The basins leave out 3% of the cell, where the density is under 0.001 electrons per bohr³.", "The remaining notes are on the crystal's structure and ground state.", "Its volume ends 7% smaller than in the measured structure from which it began. The calculation leaves out thermal and zero-point expansion."]}, "run_times": {"this_property": ["Our DFT code, r²SCAN+rVV10 single point with Bader charges (78 atoms, 56 k-points): 57 s on 16 vCPUs (Intel Xeon)."]}}